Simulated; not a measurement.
{"formula": "PrGeSi", "space_group": "Imma", "property": "plasma frequency and Fermi velocity", "method": {"name": "r²SCAN", "program": "Our DFT code and BoltzTraP2 26.3.1", "known_error": "In our tests on 28 metals, its plasma frequencies missed the measured ones by 13% in the median and were mostly too high, most of all in the magnets Fe and FeSn, at 1.7 and 2.6 times the measured."}, "notes": ["BoltzTraP2 interpolated the bands from 1734 irreducible k-points. The sums over the Fermi surface are at 300 K, without spin–orbit coupling. The plasma frequency is Drude's, unscreened. All electrons are taken to have one mean free path λ, which isn't calculated. Correlations that make electrons heavier are left out.", "The remaining notes are on the crystal's structure and ground state.", "Pr is calculated as trivalent, with its 4f electrons held in the core, so their moment and levels are left out. Its PAW file is pslibrary's, regenerated with an added f projector that was set by agreement with VASP."], "structure": {"cell": {"a": 4.188, "b": 4.195, "c": 15.227}, "sites": [["Pr", "4e", 0, 0.25, 0.1281], ["Ge", "4e", 0, 0.25, 0.5488], ["Si", "4e", 0, 0.25, 0.7127]], "relaxed_in": "r²SCAN", "starting_structure": "a calculated one from the Materials Project"}, "values": {"plasma_frequency_eV": 5.07, "rms_fermi_velocity_1e5_m_per_s": 7.7, "resistivity_times_mean_free_path_1e-16_ohm_m2": 15.7, "lowest_plasma_frequency_eV": 4.25, "highest_plasma_frequency_eV": 5.97, "resistivity_times_mean_free_path_along_best_axis_1e-16_ohm_m2": 12.3, "resistivity_times_mean_free_path_along_worst_axis_1e-16_ohm_m2": 19.4}, "ground_state": {"method": "r²SCAN", "program": "our DFT code", "energy_above_hull_meV_per_atom": 47, "magnetic_order_without_4f_moments": "none"}, "notes_on_the_results": {"notes": ["The plasma frequency is 5.97 eV along c, 4.84 along a and 4.25 along b, with a root mean square of 5.07. On their own k-mesh, these sums have 0.37 states per eV and atom at the Fermi level.", "The resistivity times λ is 12.3 × 10⁻¹⁶ Ω m² along c, 17.0 along a and 19.4 along b, with a harmonic mean of 15.7."]}, "run_times": {"this_property": ["Our DFT code, r²SCAN single point with band energies (6 atoms, 336 k-points, bands at 98 k-points): 13 s on 4 vCPUs (AMD EPYC).", "Our DFT code, r²SCAN single point with band energies, 6 runs (6 atoms, 336 k-points): from 9 s (bands at 320 k-points) to 22 s (bands at 1,734 k-points) on 16 vCPUs (AMD EPYC), summing to 85 s.", "BoltzTraP2, band interpolation and Boltzmann transport, 4 runs (6 atoms): from 8 s (3 bands, 98 irreducible k-points) to 16 s (4 bands, 1,734 irreducible k-points) on 4 vCPUs (AMD EPYC), summing to 41 s.", "Together these used 26 vCPU-minutes."]}}